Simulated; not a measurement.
{"material": "amorphous Sr₀.₇Y₀.₃O₁.₁₅ on GaN", "family": "amorphous insulators on GaN and silicon carbide", "design": {"channel": "GaN", "host": "Sr", "guest": "Y", "share": 0.3, "nitrogen": 0}, "what": "one periodic stack of amorphous Sr₀.₇Y₀.₃O₁.₁₅ and GaN(0001), with two interfaces", "formula": "Ga120Sr33Y14H18N120O63", "method": "Quenched from the melt with the learned potential PET-MAD, and partly relaxed in r²SCAN with the channel's inner planes held. The barriers use this stack's line-up, HSE06 edges for the channel, and dielectric-dependent PBE0 edges for the vibrating glass. The channel is two mirrored halves, whose backs are capped with hydrogen and face each other across a gap.", "check_against_measurements": {"summary": "Barriers for holes were compared with 18 photoemission values from three groups, mostly of simple oxides on GaN. A change of insulator within one group's values was 0.63 eV off, against 1.03 eV for predicting no change, but among the metal oxides alone it was hardly better than predicting no change. Barriers for electrons failed the same check (1.6 eV off, no better than no change), and oxynitrides, the interface's own dipole and the other properties are unchecked.", "properties": {"barrier for holes": {"bar": "missed, with an error in a change of 0.63 eV, where 0.5 was allowed and predicting no change gives 1.03", "least_change_taken_as_resolved": "0.65 eV"}}, "failed": {"barrier for electrons": "an error in a change of 1.63 eV, against a bar of 0.50 and 1.60 for predicting no change"}}, "known_limit": "Against 12 measured cases on GaN and SiC, ten of this method's conduction edges were within about 0.8 eV, as often high as low. MgO's was about 3 eV too low, and that of an oxide of Al and Ti 1.5 eV too high. So a change in the barrier for electrons between insulators was no better than predicting none.", "caveats": ["By our own rule, a cell is partly crystallised if its cations' strongest Bragg peak is over half a perfect crystal's. Glassy ones have 0.15 to 0.4 of it, and some lie between.", "The hybrid's gaps of these glasses can miss those of real films by about 2 eV either way. Silica's is 9.9 eV against a measured 8.9 (Afanas'ev and Stesmans, 2000), and MgO's barriers on GaN are 2.3 eV for holes and 0.1 for electrons, against a measured 1.2 and 2.8 (Supardan and colleagues, 2019)."], "quench_ps": 13.8, "partly_crystallised": false, "strongest_bragg_peak_of_the_cations": 0.336, "barriers_ev": {"electrons": 1.356, "holes": 0.161}, "r2scan_gap_at_one_k_point_ev": 1.226, "largest_force_left_ev_angstrom": 0.246, "structure_from_learned_potential": {"lattice_angstrom": [[9.567, 5.524, 0.0], [-9.567, 5.524, 0.0], [0.0, 0.0, 51.349]], "sites_fractional": [["Ga", 0.008, 0.5078, 0.5477], ["Ga", 0.1666, 0.8397, 0.5475], ["Ga", 0.9995, 0.018, 0.5442], ["Ga", 0.1514, 0.3176, 0.5414], ["Ga", 0.3316, 0.6694, 0.5466], ["Ga", 0.342, 0.178, 0.5481], ["Ga", 0.4938, 0.5051, 0.549], ["Ga", 0.6755, 0.8346, 0.548], ["Ga", 0.509, 0.995, 0.5465], ["Ga", 0.674, 0.3283, 0.5491], ["Ga", 0.822, 0.6517, 0.5495], ["Ga", 0.8521, 0.1699, 0.5426], ["N", 0.1674, 0.6755, 0.5338], ["N", 0.3411, 0.0063, 0.5359], ["N", 0.176, 0.1654, 0.532], ["N", 0.3227, 0.4934, 0.5347], ["N", 0.5048, 0.8282, 0.534], ["N", 0.5095, 0.3413, 0.536], ["N", 0.6645, 0.6636, 0.535], ["N", 0.8299, 0.9968, 0.5311], ["N", 0.676, 0.1646, 0.5347], ["N", 0.8363, 0.4971, 0.5349], ["N", 0.9934, 0.8373, 0.5374], ["N", 0.0018, 0.3441, 0.5314], ["Ga", 0.1666, 0.6675, 0.4961], ["Ga", 0.3343, 0.001, 0.4968], ["Ga", 0.1687, 0.1658, 0.4944], ["Ga", 0.3336, 0.5004, 0.4961], ["Ga", 0.5012, 0.8327, 0.4961], ["Ga", 0.502, 0.3352, 0.4971], ["Ga", 0.6666, 0.6662, 0.4968], ["Ga", 0.8317, 0.9983, 0.4942], ["Ga", 0.6672, 0.1669, 0.4961], ["Ga", 0.8336, 0.4994, 0.4967], ["Ga", 0.9982, 0.8326, 0.4971], ["Ga", 0.9998, 0.3358, 0.4941], ["N", 0.0, 0.5, 0.4834], ["N", 0.1667, 0.8333, 0.4834], ["N", 0.0, 0.0, 0.4834], ["N", 0.1667, 0.3333, 0.4834], ["N", 0.3333, 0.6667, 0.4834], ["N", 0.3333, 0.1667, 0.4834], ["N", 0.5, 0.5, 0.4834], ["N", 0.6667, 0.8333, 0.4834], ["N", 0.5, 0.0, 0.4834], ["N", 0.6667, 0.3333, 0.4834], ["N", 0.8333, 0.6667, 0.4834], ["N", 0.8333, 0.1667, 0.4834], ["Ga", 0.0, 0.5, 0.4453], ["Ga", 0.1667, 0.8333, 0.4453], ["Ga", 0.0, 0.0, 0.4453], ["Ga", 0.1667, 0.3333, 0.4453], ["Ga", 0.3333, 0.6667, 0.4453], ["Ga", 0.3333, 0.1667, 0.4453], ["Ga", 0.5, 0.5, 0.4453], ["Ga", 0.6667, 0.8333, 0.4453], ["Ga", 0.5, 0.0, 0.4453], ["Ga", 0.6667, 0.3333, 0.4453], ["Ga", 0.8333, 0.6667, 0.4453], ["Ga", 0.8333, 0.1667, 0.4453], ["N", 0.1667, 0.6667, 0.4328], ["N", 0.3333, 1.0, 0.4328], ["N", 0.1667, 0.1667, 0.4328], ["N", 0.3333, 0.5, 0.4328], ["N", 0.5, 0.8333, 0.4328], ["N", 0.5, 0.3333, 0.4328], ["N", 0.6667, 0.6667, 0.4328], ["N", 0.8333, 1.0, 0.4328], ["N", 0.6667, 0.1667, 0.4328], ["N", 0.8333, 0.5, 0.4328], ["N", 0.0, 0.8333, 0.4328], ["N", 1.0, 0.3333, 0.4328], ["Ga", 0.1667, 0.6667, 0.3947], ["Ga", 0.3333, 1.0, 0.3947], ["Ga", 0.1667, 0.1667, 0.3947], ["Ga", 0.3333, 0.5, 0.3947], ["Ga", 0.5, 0.8333, 0.3947], ["Ga", 0.5, 0.3333, 0.3947], ["Ga", 0.6667, 0.6667, 0.3947], ["Ga", 0.8333, 1.0, 0.3947], ["Ga", 0.6667, 0.1667, 0.3947], ["Ga", 0.8333, 0.5, 0.3947], ["Ga", 0.0, 0.8333, 0.3947], ["Ga", 1.0, 0.3333, 0.3947], ["N", 0.0, 0.5, 0.3822], ["N", 0.1667, 0.8333, 0.3822], ["N", 0.0, 0.0, 0.3822], ["N", 0.1667, 0.3333, 0.3822], ["N", 0.3333, 0.6667, 0.3822], ["N", 0.3333, 0.1667, 0.3822], ["N", 0.5, 0.5, 0.3822], ["N", 0.6667, 0.8333, 0.3822], ["N", 0.5, 0.0, 0.3822], ["N", 0.6667, 0.3333, 0.3822], ["N", 0.8333, 0.6667, 0.3822], ["N", 0.8333, 0.1667, 0.3822], ["Ga", 0.0, 0.5, 0.3441], ["Ga", 0.1667, 0.8333, 0.3441], ["Ga", 0.0, 0.0, 0.3441], ["Ga", 0.1667, 0.3333, 0.3441], ["Ga", 0.3333, 0.6667, 0.3441], ["Ga", 0.3333, 0.1667, 0.3441], ["Ga", 0.5, 0.5, 0.3441], ["Ga", 0.6667, 0.8333, 0.3441], ["Ga", 0.5, 0.0, 0.3441], ["Ga", 0.6667, 0.3333, 0.3441], ["Ga", 0.8333, 0.6667, 0.3441], ["Ga", 0.8333, 0.1667, 0.3441], ["N", 0.1667, 0.6667, 0.3316], ["N", 0.3333, 1.0, 0.3316], ["N", 0.1667, 0.1667, 0.3316], ["N", 0.3333, 0.5, 0.3316], ["N", 0.5, 0.8333, 0.3316], ["N", 0.5, 0.3333, 0.3316], ["N", 0.6667, 0.6667, 0.3316], ["N", 0.8333, 1.0, 0.3316], ["N", 0.6667, 0.1667, 0.3316], ["N", 0.8333, 0.5, 0.3316], ["N", 0.0, 0.8333, 0.3316], ["N", 1.0, 0.3333, 0.3316], ["H", 0.3333, 1.0, 0.3118], ["H", 0.1667, 0.1667, 0.3118], ["H", 0.3333, 0.5, 0.3118], ["H", 0.5, 0.8333, 0.3118], ["H", 0.6667, 0.6667, 0.3118], ["H", 0.6667, 0.1667, 0.3118], ["H", 0.8333, 0.5, 0.3118], ["H", 0.0, 0.8333, 0.3118], ["H", 1.0, 0.3333, 0.3118], ["Ga", 0.0019, 0.505, 0.9962], ["Ga", 0.1708, 0.8376, 0.9975], ["Ga", 0.0028, 0.0037, 0.9966], ["Ga", 0.1695, 0.3382, 0.9962], ["Ga", 0.3357, 0.6695, 0.9991], ["Ga", 0.3356, 0.1727, 0.0067], ["Ga", 0.5027, 0.503, 0.0018], ["Ga", 0.6678, 0.8337, 0.0109], ["Ga", 0.5034, 0.005, 0.0082], ["Ga", 0.6663, 0.3375, 0.9988], ["Ga", 0.8384, 0.675, 0.9961], ["Ga", 0.8219, 0.1576, 0.9967], ["N", 0.1687, 0.6702, 0.0114], ["N", 0.3351, 0.0038, 0.0132], ["N", 0.1669, 0.1708, 0.0115], ["N", 0.3329, 0.5025, 0.0125], ["N", 0.5001, 0.8362, 0.0143], ["N", 0.5022, 0.336, 0.0142], ["N", 0.6723, 0.6691, 0.014], ["N", 0.8356, 0.0028, 0.0126], ["N", 0.6692, 0.1718, 0.0133], ["N", 0.8351, 0.5056, 0.0104], ["N", 0.0057, 0.8395, 0.011], ["N", 0.9946, 0.3295, 0.009], ["Ga", 0.1657, 0.6664, 0.0495], ["Ga", 0.3306, 0.9985, 0.0521], ["Ga", 0.1643, 0.1677, 0.0504], ["Ga", 0.3321, 0.4995, 0.0501], ["Ga", 0.4971, 0.8312, 0.053], ["Ga", 0.5021, 0.3347, 0.0518], ["Ga", 0.6684, 0.6637, 0.0519], ["Ga", 0.8379, 0.0047, 0.0512], ["Ga", 0.6705, 0.1705, 0.0514], ["Ga", 0.8352, 0.502, 0.049], ["Ga", 0.0001, 0.8337, 0.0491], ["Ga", 0.9998, 0.334, 0.0484], ["N", 0.0, 0.5, 0.063], ["N", 0.1667, 0.8333, 0.063], ["N", 0.0, 0.0, 0.063], ["N", 0.1667, 0.3333, 0.063], ["N", 0.3333, 0.6667, 0.063], ["N", 0.3333, 0.1667, 0.063], ["N", 0.5, 0.5, 0.063], ["N", 0.6667, 0.8333, 0.063], ["N", 0.5, 0.0, 0.063], ["N", 0.6667, 0.3333, 0.063], ["N", 0.8333, 0.6667, 0.063], ["N", 0.8333, 0.1667, 0.063], ["Ga", 0.0, 0.5, 0.1012], ["Ga", 0.1667, 0.8333, 0.1012], ["Ga", 0.0, 0.0, 0.1012], ["Ga", 0.1667, 0.3333, 0.1012], ["Ga", 0.3333, 0.6667, 0.1012], ["Ga", 0.3333, 0.1667, 0.1012], ["Ga", 0.5, 0.5, 0.1012], ["Ga", 0.6667, 0.8333, 0.1012], ["Ga", 0.5, 0.0, 0.1012], ["Ga", 0.6667, 0.3333, 0.1012], ["Ga", 0.8333, 0.6667, 0.1012], ["Ga", 0.8333, 0.1667, 0.1012], ["N", 0.1667, 0.6667, 0.1136], ["N", 0.3333, 1.0, 0.1136], ["N", 0.1667, 0.1667, 0.1136], ["N", 0.3333, 0.5, 0.1136], ["N", 0.5, 0.8333, 0.1136], ["N", 0.5, 0.3333, 0.1136], ["N", 0.6667, 0.6667, 0.1136], ["N", 0.8333, 1.0, 0.1136], ["N", 0.6667, 0.1667, 0.1136], ["N", 0.8333, 0.5, 0.1136], ["N", 0.0, 0.8333, 0.1136], ["N", 1.0, 0.3333, 0.1136], ["Ga", 0.1667, 0.6667, 0.1517], ["Ga", 0.3333, 1.0, 0.1517], ["Ga", 0.1667, 0.1667, 0.1517], ["Ga", 0.3333, 0.5, 0.1517], ["Ga", 0.5, 0.8333, 0.1517], ["Ga", 0.5, 0.3333, 0.1517], ["Ga", 0.6667, 0.6667, 0.1517], ["Ga", 0.8333, 1.0, 0.1517], ["Ga", 0.6667, 0.1667, 0.1517], ["Ga", 0.8333, 0.5, 0.1517], ["Ga", 0.0, 0.8333, 0.1517], ["Ga", 1.0, 0.3333, 0.1517], ["N", 0.0, 0.5, 0.1642], ["N", 0.1667, 0.8333, 0.1642], ["N", 0.0, 0.0, 0.1642], ["N", 0.1667, 0.3333, 0.1642], ["N", 0.3333, 0.6667, 0.1642], ["N", 0.3333, 0.1667, 0.1642], ["N", 0.5, 0.5, 0.1642], ["N", 0.6667, 0.8333, 0.1642], ["N", 0.5, 0.0, 0.1642], ["N", 0.6667, 0.3333, 0.1642], ["N", 0.8333, 0.6667, 0.1642], ["N", 0.8333, 0.1667, 0.1642], ["Ga", 0.0, 0.5, 0.2023], ["Ga", 0.1667, 0.8333, 0.2023], ["Ga", 0.0, 0.0, 0.2023], ["Ga", 0.1667, 0.3333, 0.2023], ["Ga", 0.3333, 0.6667, 0.2023], ["Ga", 0.3333, 0.1667, 0.2023], ["Ga", 0.5, 0.5, 0.2023], ["Ga", 0.6667, 0.8333, 0.2023], ["Ga", 0.5, 0.0, 0.2023], ["Ga", 0.6667, 0.3333, 0.2023], ["Ga", 0.8333, 0.6667, 0.2023], ["Ga", 0.8333, 0.1667, 0.2023], ["N", 0.1667, 0.6667, 0.2148], ["N", 0.3333, 1.0, 0.2148], ["N", 0.1667, 0.1667, 0.2148], ["N", 0.3333, 0.5, 0.2148], ["N", 0.5, 0.8333, 0.2148], ["N", 0.5, 0.3333, 0.2148], ["N", 0.6667, 0.6667, 0.2148], ["N", 0.8333, 1.0, 0.2148], ["N", 0.6667, 0.1667, 0.2148], ["N", 0.8333, 0.5, 0.2148], ["N", 0.0, 0.8333, 0.2148], ["N", 1.0, 0.3333, 0.2148], ["H", 0.3333, 1.0, 0.2346], ["H", 0.1667, 0.1667, 0.2346], ["H", 0.3333, 0.5, 0.2346], ["H", 0.5, 0.8333, 0.2346], ["H", 0.6667, 0.6667, 0.2346], ["H", 0.6667, 0.1667, 0.2346], ["H", 0.8333, 0.5, 0.2346], ["H", 0.0, 0.8333, 0.2346], ["H", 1.0, 0.3333, 0.2346], ["Sr", 0.4931, 0.1913, 0.7252], ["O", 0.8056, 0.6111, 0.5851], ["Y", 0.8238, 0.6231, 0.8358], ["O", 0.1678, 0.858, 0.5837], ["O", 0.1894, 0.3585, 0.9611], ["Sr", 0.2104, 0.4238, 0.5982], ["Sr", 0.1614, 0.9419, 0.8657], ["O", 0.634, 0.3076, 0.9649], ["O", 0.6422, 0.6128, 0.8592], ["O", 0.4968, 0.4426, 0.7973], ["O", 0.423, 0.4106, 0.91], ["O", 0.9015, 0.4894, 0.851], ["Sr", 0.1838, 0.2461, 0.8983], ["O", 0.5842, 0.8622, 0.8726], ["O", 0.2976, 0.7983, 0.7538], ["Y", 0.2053, 0.6953, 0.9393], ["Sr", 0.1437, 0.2518, 0.7126], ["O", 0.1844, 0.1933, 0.8033], ["O", 0.3231, 0.0847, 0.763], ["O", 0.2093, 0.4457, 0.7453], ["O", 0.5806, 0.2338, 0.8389], ["O", 0.9421, 0.8639, 0.6449], ["Y", 0.485, 0.647, 0.8856], ["Y", 0.5055, 0.896, 0.679], ["O", 0.6028, 0.691, 0.9218], ["Sr", 0.5193, 0.745, 0.6092], ["O", 0.3935, 0.9978, 0.6945], ["Y", 0.7, 0.6278, 0.7754], ["O", 0.8789, 0.036, 0.7621], ["O", 0.7338, 0.8698, 0.5824], ["O", 0.7031, 0.9977, 0.7001], ["Sr", 0.1234, 0.2921, 0.8363], ["Sr", 0.8075, 0.174, 0.7346], ["Sr", 0.9352, 0.8452, 0.5995], ["O", 0.6425, 0.1131, 0.7744], ["Sr", 0.9701, 0.3015, 0.9403], ["O", 0.3786, 0.7042, 0.9648], ["Sr", 0.511, 0.9823, 0.8443], ["O", 0.3007, 0.5302, 0.8533], ["O", 0.8788, 0.2777, 0.63], ["Sr", 0.7971, 0.2669, 0.8714], ["O", 0.5161, 0.9806, 0.5823], ["Sr", 0.1705, 0.8943, 0.7304], ["O", 0.7649, 0.6496, 0.6984], ["O", 0.8404, 0.7082, 0.9615], ["Sr", 0.8208, 0.9118, 0.863], ["O", 0.282, 0.5869, 0.6325], ["O", 0.0176, 0.6151, 0.6366], ["Sr", 0.145, 0.5465, 0.6721], ["Sr", 0.8819, 0.0378, 0.666], ["Sr", 0.026, 0.9445, 0.7917], ["O", 0.2885, 0.2118, 0.8575], ["Sr", 0.7622, 0.3145, 0.8071], ["O", 0.0207, 0.9968, 0.8944], ["Sr", 0.8922, 0.5699, 0.7259], ["O", 0.5093, 0.8605, 0.806], ["O", 0.318, 0.9867, 0.8204], ["O", 0.7385, 0.7851, 0.8036], ["O", 0.9888, 0.2952, 0.6876], ["Sr", 0.1281, 0.5676, 0.8766], ["O", 0.147, 0.7723, 0.9045], ["Sr", 0.7435, 0.0855, 0.603], ["Y", 0.3774, 0.2093, 0.8191], ["Sr", 0.5679, 0.414, 0.6048], ["O", 0.3124, 0.9102, 0.6328], ["Sr", 0.1827, 0.9394, 0.6686], ["O", 0.5326, 0.512, 0.968], ["Y", 0.361, 0.6559, 0.7389], ["O", 0.0097, 0.3174, 0.8929], ["O", 0.9183, 0.7626, 0.7541], ["O", 0.6781, 0.2966, 0.5847], ["Sr", 0.3207, 0.3266, 0.7647], ["O", 0.0546, 0.6996, 0.6912], ["O", 0.0234, 0.5234, 0.9606], ["O", 0.2152, 0.8717, 0.9631], ["O", 0.7229, 0.4547, 0.6434], ["O", 0.0486, 0.0097, 0.7006], ["Y", 0.4082, 0.9593, 0.7821], ["Y", 0.3903, 0.5267, 0.9421], ["Y", 0.8635, 0.4431, 0.6114], ["O", 0.971, 0.8413, 0.8382], ["Sr", 0.4901, 0.637, 0.8216], ["O", 0.0358, 0.5006, 0.5831], ["Sr", 0.5706, 0.1248, 0.9388], ["O", 0.5619, 0.6544, 0.7451], ["O", 0.3439, 0.2, 0.5845], ["Sr", 0.0409, 0.8795, 0.9334], ["Y", 0.1948, 0.7036, 0.6111], ["O", 0.6398, 0.9421, 0.6433], ["O", 0.7589, 0.1054, 0.9627], ["O", 0.8053, 0.5392, 0.7969], ["Sr", 0.7709, 0.275, 0.6718], ["Sr", 0.5244, 0.5453, 0.7002], ["O", 0.001, 0.1716, 0.5687], ["Y", 0.369, 0.0284, 0.5981], ["O", 0.988, 0.0224, 0.9623], ["Sr", 0.6759, 0.4976, 0.9353], ["O", 0.4655, 0.5228, 0.584], ["Y", 0.8767, 0.6601, 0.6629], ["O", 0.6564, 0.283, 0.9056], ["O", 0.2932, 0.6025, 0.9125], ["O", 0.3215, 0.6726, 0.5815], ["O", 0.3901, 0.6806, 0.696], ["Sr", 0.822, 0.8658, 0.7248], ["O", 0.8249, 0.1249, 0.8298], ["Sr", 0.5352, 0.359, 0.875], ["Sr", 0.7397, 0.8669, 0.9499], ["Y", 0.7337, 0.9861, 0.7944], ["O", 0.3867, 0.3242, 0.717], ["O", 0.738, 0.3312, 0.7167]]}, "structure_after_r2scan": {"lattice_angstrom": [[9.567, 5.524, 0.0], [-9.567, 5.524, 0.0], [0.0, 0.0, 51.349]], "sites_fractional": [["Ga", 0.0058, 0.5071, 0.5467], ["Ga", 0.166, 0.8378, 0.5473], ["Ga", 0.9982, 0.0152, 0.5449], ["Ga", 0.1524, 0.3187, 0.5422], ["Ga", 0.3288, 0.6666, 0.5474], ["Ga", 0.3391, 0.1746, 0.548], ["Ga", 0.4925, 0.5047, 0.5489], ["Ga", 0.6754, 0.8339, 0.5483], ["Ga", 0.5085, 0.9934, 0.547], ["Ga", 0.6704, 0.3265, 0.5486], ["Ga", 0.8182, 0.6488, 0.5488], ["Ga", 0.8515, 0.1706, 0.543], ["N", 0.167, 0.6743, 0.5335], ["N", 0.3406, 0.0046, 0.5357], ["N", 0.1731, 0.1642, 0.5324], ["N", 0.3222, 0.4935, 0.5345], ["N", 0.5033, 0.8263, 0.5344], ["N", 0.5064, 0.3395, 0.5359], ["N", 0.6629, 0.6634, 0.5346], ["N", 0.8305, 0.9975, 0.5315], ["N", 0.6747, 0.1631, 0.5346], ["N", 0.8336, 0.4947, 0.5343], ["N", 0.9918, 0.8347, 0.5373], ["N", 0.0019, 0.3429, 0.5313], ["Ga", 0.1669, 0.6677, 0.4961], ["Ga", 0.3346, 0.0008, 0.497], ["Ga", 0.1684, 0.1659, 0.4947], ["Ga", 0.3331, 0.5004, 0.4963], ["Ga", 0.501, 0.8323, 0.4965], ["Ga", 0.5015, 0.3351, 0.4972], ["Ga", 0.6662, 0.6663, 0.4968], ["Ga", 0.8317, 0.9983, 0.4946], ["Ga", 0.6672, 0.1665, 0.4963], ["Ga", 0.8332, 0.4991, 0.4965], ["Ga", 0.998, 0.8326, 0.4973], ["Ga", 0.0, 0.3355, 0.4942], ["N", 0.0, 0.5, 0.4834], ["N", 0.1667, 0.8333, 0.4834], ["N", 0.0, 0.0, 0.4834], ["N", 0.1667, 0.3333, 0.4834], ["N", 0.3333, 0.6667, 0.4834], ["N", 0.3333, 0.1667, 0.4834], ["N", 0.5, 0.5, 0.4834], ["N", 0.6667, 0.8333, 0.4834], ["N", 0.5, 0.0, 0.4834], ["N", 0.6667, 0.3333, 0.4834], ["N", 0.8333, 0.6667, 0.4834], ["N", 0.8333, 0.1667, 0.4834], ["Ga", 0.0, 0.5, 0.4453], ["Ga", 0.1667, 0.8333, 0.4453], ["Ga", 0.0, 0.0, 0.4453], ["Ga", 0.1667, 0.3333, 0.4453], ["Ga", 0.3333, 0.6667, 0.4453], ["Ga", 0.3333, 0.1667, 0.4453], ["Ga", 0.5, 0.5, 0.4453], ["Ga", 0.6667, 0.8333, 0.4453], ["Ga", 0.5, 0.0, 0.4453], ["Ga", 0.6667, 0.3333, 0.4453], ["Ga", 0.8333, 0.6667, 0.4453], ["Ga", 0.8333, 0.1667, 0.4453], ["N", 0.1667, 0.6667, 0.4328], ["N", 0.3333, 1.0, 0.4328], ["N", 0.1667, 0.1667, 0.4328], ["N", 0.3333, 0.5, 0.4328], ["N", 0.5, 0.8333, 0.4328], ["N", 0.5, 0.3333, 0.4328], ["N", 0.6667, 0.6667, 0.4328], ["N", 0.8333, 1.0, 0.4328], ["N", 0.6667, 0.1667, 0.4328], ["N", 0.8333, 0.5, 0.4328], ["N", 0.0, 0.8333, 0.4328], ["N", 1.0, 0.3333, 0.4328], ["Ga", 0.1667, 0.6667, 0.3947], ["Ga", 0.3333, 1.0, 0.3947], ["Ga", 0.1667, 0.1667, 0.3947], ["Ga", 0.3333, 0.5, 0.3947], ["Ga", 0.5, 0.8333, 0.3947], ["Ga", 0.5, 0.3333, 0.3947], ["Ga", 0.6667, 0.6667, 0.3947], ["Ga", 0.8333, 1.0, 0.3947], ["Ga", 0.6667, 0.1667, 0.3947], ["Ga", 0.8333, 0.5, 0.3947], ["Ga", 0.0, 0.8333, 0.3947], ["Ga", 1.0, 0.3333, 0.3947], ["N", 0.0, 0.5, 0.3822], ["N", 0.1667, 0.8333, 0.3822], ["N", 0.0, 0.0, 0.3822], ["N", 0.1667, 0.3333, 0.3822], ["N", 0.3333, 0.6667, 0.3822], ["N", 0.3333, 0.1667, 0.3822], ["N", 0.5, 0.5, 0.3822], ["N", 0.6667, 0.8333, 0.3822], ["N", 0.5, 0.0, 0.3822], ["N", 0.6667, 0.3333, 0.3822], ["N", 0.8333, 0.6667, 0.3822], ["N", 0.8333, 0.1667, 0.3822], ["Ga", 0.0, 0.5, 0.3441], ["Ga", 0.1667, 0.8333, 0.3441], ["Ga", 0.0, 0.0, 0.3441], ["Ga", 0.1667, 0.3333, 0.3441], ["Ga", 0.3333, 0.6667, 0.3441], ["Ga", 0.3333, 0.1667, 0.3441], ["Ga", 0.5, 0.5, 0.3441], ["Ga", 0.6667, 0.8333, 0.3441], ["Ga", 0.5, 0.0, 0.3441], ["Ga", 0.6667, 0.3333, 0.3441], ["Ga", 0.8333, 0.6667, 0.3441], ["Ga", 0.8333, 0.1667, 0.3441], ["N", 0.1667, 0.6667, 0.3316], ["N", 0.3333, 1.0, 0.3316], ["N", 0.1667, 0.1667, 0.3316], ["N", 0.3333, 0.5, 0.3316], ["N", 0.5, 0.8333, 0.3316], ["N", 0.5, 0.3333, 0.3316], ["N", 0.6667, 0.6667, 0.3316], ["N", 0.8333, 1.0, 0.3316], ["N", 0.6667, 0.1667, 0.3316], ["N", 0.8333, 0.5, 0.3316], ["N", 0.0, 0.8333, 0.3316], ["N", 1.0, 0.3333, 0.3316], ["H", 0.3333, 1.0, 0.3118], ["H", 0.1667, 0.1667, 0.3118], ["H", 0.3333, 0.5, 0.3118], ["H", 0.5, 0.8333, 0.3118], ["H", 0.6667, 0.6667, 0.3118], ["H", 0.6667, 0.1667, 0.3118], ["H", 0.8333, 0.5, 0.3118], ["H", 0.0, 0.8333, 0.3118], ["H", 1.0, 0.3333, 0.3118], ["Ga", 0.0027, 0.5088, 0.9969], ["Ga", 0.1746, 0.838, 0.9974], ["Ga", 0.0024, 0.0015, 0.996], ["Ga", 0.1625, 0.3345, 0.9962], ["Ga", 0.335, 0.6662, 0.9993], ["Ga", 0.3357, 0.1736, 0.0065], ["Ga", 0.4994, 0.4955, 0.0009], ["Ga", 0.6682, 0.833, 0.0068], ["Ga", 0.5022, 0.0019, 0.0081], ["Ga", 0.6723, 0.3385, 0.9987], ["Ga", 0.8357, 0.6723, 0.9958], ["Ga", 0.8199, 0.1527, 0.997], ["N", 0.1712, 0.6711, 0.0119], ["N", 0.3353, 0.0041, 0.0134], ["N", 0.1659, 0.1697, 0.0115], ["N", 0.3309, 0.498, 0.0122], ["N", 0.5007, 0.834, 0.0138], ["N", 0.5059, 0.3327, 0.0143], ["N", 0.6671, 0.6657, 0.0125], ["N", 0.8364, 0.9997, 0.0125], ["N", 0.6681, 0.1689, 0.0134], ["N", 0.8367, 0.5077, 0.0112], ["N", 0.0058, 0.8368, 0.0104], ["N", 0.9909, 0.3297, 0.0093], ["Ga", 0.1662, 0.6666, 0.0496], ["Ga", 0.3308, 0.9988, 0.052], ["Ga", 0.1638, 0.1675, 0.0502], ["Ga", 0.3318, 0.4987, 0.0498], ["Ga", 0.4985, 0.8309, 0.0523], ["Ga", 0.5027, 0.3345, 0.0516], ["Ga", 0.6678, 0.6645, 0.0508], ["Ga", 0.8363, 0.0027, 0.0507], ["Ga", 0.6701, 0.1702, 0.0512], ["Ga", 0.8352, 0.5024, 0.0492], ["Ga", 0.0002, 0.8334, 0.0487], ["Ga", 0.9988, 0.3338, 0.0484], ["N", 0.0, 0.5, 0.063], ["N", 0.1667, 0.8333, 0.063], ["N", 0.0, 0.0, 0.063], ["N", 0.1667, 0.3333, 0.063], ["N", 0.3333, 0.6667, 0.063], ["N", 0.3333, 0.1667, 0.063], ["N", 0.5, 0.5, 0.063], ["N", 0.6667, 0.8333, 0.063], ["N", 0.5, 0.0, 0.063], ["N", 0.6667, 0.3333, 0.063], ["N", 0.8333, 0.6667, 0.063], ["N", 0.8333, 0.1667, 0.063], ["Ga", 0.0, 0.5, 0.1012], ["Ga", 0.1667, 0.8333, 0.1012], ["Ga", 0.0, 0.0, 0.1012], ["Ga", 0.1667, 0.3333, 0.1012], ["Ga", 0.3333, 0.6667, 0.1012], ["Ga", 0.3333, 0.1667, 0.1012], ["Ga", 0.5, 0.5, 0.1012], ["Ga", 0.6667, 0.8333, 0.1012], ["Ga", 0.5, 0.0, 0.1012], ["Ga", 0.6667, 0.3333, 0.1012], ["Ga", 0.8333, 0.6667, 0.1012], ["Ga", 0.8333, 0.1667, 0.1012], ["N", 0.1667, 0.6667, 0.1136], ["N", 0.3333, 1.0, 0.1136], ["N", 0.1667, 0.1667, 0.1136], ["N", 0.3333, 0.5, 0.1136], ["N", 0.5, 0.8333, 0.1136], ["N", 0.5, 0.3333, 0.1136], ["N", 0.6667, 0.6667, 0.1136], ["N", 0.8333, 1.0, 0.1136], ["N", 0.6667, 0.1667, 0.1136], ["N", 0.8333, 0.5, 0.1136], ["N", 0.0, 0.8333, 0.1136], ["N", 1.0, 0.3333, 0.1136], ["Ga", 0.1667, 0.6667, 0.1517], ["Ga", 0.3333, 1.0, 0.1517], ["Ga", 0.1667, 0.1667, 0.1517], ["Ga", 0.3333, 0.5, 0.1517], ["Ga", 0.5, 0.8333, 0.1517], ["Ga", 0.5, 0.3333, 0.1517], ["Ga", 0.6667, 0.6667, 0.1517], ["Ga", 0.8333, 1.0, 0.1517], ["Ga", 0.6667, 0.1667, 0.1517], ["Ga", 0.8333, 0.5, 0.1517], ["Ga", 0.0, 0.8333, 0.1517], ["Ga", 1.0, 0.3333, 0.1517], ["N", 0.0, 0.5, 0.1642], ["N", 0.1667, 0.8333, 0.1642], ["N", 0.0, 0.0, 0.1642], ["N", 0.1667, 0.3333, 0.1642], ["N", 0.3333, 0.6667, 0.1642], ["N", 0.3333, 0.1667, 0.1642], ["N", 0.5, 0.5, 0.1642], ["N", 0.6667, 0.8333, 0.1642], ["N", 0.5, 0.0, 0.1642], ["N", 0.6667, 0.3333, 0.1642], ["N", 0.8333, 0.6667, 0.1642], ["N", 0.8333, 0.1667, 0.1642], ["Ga", 0.0, 0.5, 0.2023], ["Ga", 0.1667, 0.8333, 0.2023], ["Ga", 0.0, 0.0, 0.2023], ["Ga", 0.1667, 0.3333, 0.2023], ["Ga", 0.3333, 0.6667, 0.2023], ["Ga", 0.3333, 0.1667, 0.2023], ["Ga", 0.5, 0.5, 0.2023], ["Ga", 0.6667, 0.8333, 0.2023], ["Ga", 0.5, 0.0, 0.2023], ["Ga", 0.6667, 0.3333, 0.2023], ["Ga", 0.8333, 0.6667, 0.2023], ["Ga", 0.8333, 0.1667, 0.2023], ["N", 0.1667, 0.6667, 0.2148], ["N", 0.3333, 1.0, 0.2148], ["N", 0.1667, 0.1667, 0.2148], ["N", 0.3333, 0.5, 0.2148], ["N", 0.5, 0.8333, 0.2148], ["N", 0.5, 0.3333, 0.2148], ["N", 0.6667, 0.6667, 0.2148], ["N", 0.8333, 1.0, 0.2148], ["N", 0.6667, 0.1667, 0.2148], ["N", 0.8333, 0.5, 0.2148], ["N", 0.0, 0.8333, 0.2148], ["N", 1.0, 0.3333, 0.2148], ["H", 0.3333, 1.0, 0.2346], ["H", 0.1667, 0.1667, 0.2346], ["H", 0.3333, 0.5, 0.2346], ["H", 0.5, 0.8333, 0.2346], ["H", 0.6667, 0.6667, 0.2346], ["H", 0.6667, 0.1667, 0.2346], ["H", 0.8333, 0.5, 0.2346], ["H", 0.0, 0.8333, 0.2346], ["H", 1.0, 0.3333, 0.2346], ["Sr", 0.4511, 0.1398, 0.7239], ["O", 0.7897, 0.5958, 0.5835], ["Y", 0.783, 0.5676, 0.8391], ["O", 0.1682, 0.8554, 0.5832], ["O", 0.1588, 0.347, 0.9611], ["Sr", 0.1541, 0.3957, 0.6023], ["Sr", 0.1137, 0.9016, 0.8683], ["O", 0.681, 0.3221, 0.9643], ["O", 0.601, 0.5515, 0.862], ["O", 0.4512, 0.3938, 0.7996], ["O", 0.3815, 0.3765, 0.911], ["O", 0.8676, 0.4404, 0.8535], ["Sr", 0.1335, 0.2046, 0.9044], ["O", 0.5326, 0.7914, 0.8678], ["O", 0.2587, 0.7521, 0.7552], ["Y", 0.2113, 0.6924, 0.9389], ["Sr", 0.1041, 0.1966, 0.714], ["O", 0.1428, 0.145, 0.8051], ["O", 0.2807, 0.0365, 0.7618], ["O", 0.1794, 0.4015, 0.7434], ["O", 0.5367, 0.1839, 0.8417], ["O", 0.889, 0.8247, 0.6468], ["Y", 0.4452, 0.5899, 0.8863], ["Y", 0.4702, 0.8565, 0.6805], ["O", 0.5758, 0.6633, 0.9228], ["Sr", 0.5086, 0.7331, 0.6081], ["O", 0.3418, 0.9364, 0.6961], ["Y", 0.6571, 0.5786, 0.779], ["O", 0.8318, 0.9834, 0.7641], ["O", 0.7315, 0.8659, 0.5828], ["O", 0.6569, 0.9358, 0.7038], ["Sr", 0.0792, 0.2404, 0.8388], ["Sr", 0.7573, 0.119, 0.7362], ["Sr", 0.9291, 0.8164, 0.6025], ["O", 0.6019, 0.0689, 0.776], ["Sr", 0.934, 0.3139, 0.942], ["O", 0.374, 0.6907, 0.965], ["Sr", 0.455, 0.9273, 0.8456], ["O", 0.2583, 0.4764, 0.8554], ["O", 0.9047, 0.2964, 0.626], ["Sr", 0.7573, 0.2193, 0.8732], ["O", 0.5164, 0.977, 0.5827], ["Sr", 0.1276, 0.8413, 0.7318], ["O", 0.7198, 0.6052, 0.6982], ["O", 0.8213, 0.6942, 0.9612], ["Sr", 0.7704, 0.8572, 0.8605], ["O", 0.2575, 0.5782, 0.6347], ["O", 0.9881, 0.64, 0.6303], ["Sr", 0.1215, 0.502, 0.6749], ["Sr", 0.842, 0.9833, 0.6706], ["Sr", 0.9853, 0.8935, 0.794], ["O", 0.2369, 0.1591, 0.8609], ["Sr", 0.7184, 0.2627, 0.8095], ["O", 0.9494, 0.9423, 0.9001], ["Sr", 0.8373, 0.5158, 0.7249], ["O", 0.4632, 0.8147, 0.8066], ["O", 0.2729, 0.9453, 0.8204], ["O", 0.6964, 0.7408, 0.8068], ["O", 0.9606, 0.2405, 0.6854], ["Sr", 0.0954, 0.5271, 0.8778], ["O", 0.1386, 0.7588, 0.9045], ["Sr", 0.7447, 0.0795, 0.6044], ["Y", 0.335, 0.1669, 0.8221], ["Sr", 0.5458, 0.3954, 0.6046], ["O", 0.2942, 0.9033, 0.6331], ["Sr", 0.1412, 0.8875, 0.669], ["O", 0.4937, 0.4499, 0.9677], ["Y", 0.3268, 0.6141, 0.7406], ["O", 0.9698, 0.2843, 0.8968], ["O", 0.8668, 0.7018, 0.7564], ["O", 0.6671, 0.2894, 0.584], ["Sr", 0.2825, 0.2773, 0.7658], ["O", 0.0042, 0.6347, 0.6897], ["O", 0.0267, 0.5441, 0.9617], ["O", 0.2327, 0.8783, 0.9634], ["O", 0.7018, 0.4195, 0.6422], ["O", 0.0084, 0.9517, 0.7032], ["Y", 0.3664, 0.9178, 0.7828], ["Y", 0.369, 0.504, 0.9433], ["Y", 0.8508, 0.4434, 0.609], ["O", 0.9285, 0.7875, 0.8404], ["Sr", 0.446, 0.5947, 0.8237], ["O", 0.0271, 0.501, 0.582], ["Sr", 0.5481, 0.1089, 0.9443], ["O", 0.5221, 0.6027, 0.7476], ["O", 0.3364, 0.1887, 0.5842], ["Sr", 0.032, 0.8501, 0.9364], ["Y", 0.1841, 0.6991, 0.6118], ["O", 0.626, 0.9539, 0.6458], ["O", 0.7506, 0.0885, 0.9637], ["O", 0.7582, 0.4858, 0.8005], ["Sr", 0.7536, 0.2379, 0.6684], ["Sr", 0.4798, 0.4997, 0.7027], ["O", 0.0006, 0.1759, 0.5697], ["Y", 0.3668, 0.0222, 0.5988], ["O", 0.9938, 0.0114, 0.9615], ["Sr", 0.6583, 0.4873, 0.9349], ["O", 0.4645, 0.5222, 0.5835], ["Y", 0.8349, 0.6204, 0.6631], ["O", 0.6179, 0.2375, 0.9077], ["O", 0.2639, 0.5702, 0.9134], ["O", 0.313, 0.6688, 0.5821], ["O", 0.3559, 0.6398, 0.6975], ["Sr", 0.776, 0.8115, 0.7279], ["O", 0.7853, 0.0742, 0.8319], ["Sr", 0.4857, 0.3016, 0.8782], ["Sr", 0.766, 0.8838, 0.937], ["Y", 0.689, 0.9379, 0.7962], ["O", 0.346, 0.272, 0.7165], ["O", 0.6991, 0.2751, 0.7136]]}, "definitions": "The barrier for holes is the channel's valence edge less the insulator's, and that for electrons is the insulator's conduction edge less the channel's. By our own rule, the glass's valence edge passes over one filled level for every 20 anions, which in oxides usually puts it 0.2 to 0.7 eV under the highest, and with nitrogen can put it further. Its conduction edge passes over up to as many empty levels that are spread over fewer than ten atoms.", "run_times": ["r²SCAN and HSE06 on the channel's crystal (4 atoms): 11 s on 16 vCPUs (Intel Xeon).", "melt, quench and vibrations of the glass with PET-MAD, 6 runs (101 atoms): 1,297 to 1,345 s each on 4 vCPUs (AMD EPYC).", "r²SCAN relaxation of the glass in the DFT code, 6 runs (101 atoms): 209 to 614 s each on 16 vCPUs (AMD EPYC, Intel Xeon).", "levels of the glass in the DFT code, once with HSE06 and twice with dielectric-dependent PBE0, 6 runs (101 atoms): 263 to 509 s each on 16 vCPUs (AMD EPYC, Intel Xeon).", "melt and quench of the insulator on the channel with PET-MAD, 10 runs (278 atoms): 696 to 3,234 s each on 16 vCPUs (AMD EPYC, Intel Xeon).", "r²SCAN relaxation of the stack in the DFT code, 10 runs (368 atoms): 458 to 1,152 s each on 16 vCPUs (Intel Xeon)."]}